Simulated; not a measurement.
{"formula": "MnV2Te6", "space_group": "C2/m", "property": "altermagnetism and spin splitting", "method": {"name": "r²SCAN+rVV10", "program": "dft", "known_error": "Its classing of a given order agreed with a second analysis for all 137 antiferromagnets in our tests, so it is as sure as the calculated order and structure."}, "notes": ["These values belong to the calculated collinear order, which may well not be the real one, and another order would have others.", "In the calculated order, spins are parallel out to 4.07 Å, and opposed in all of the Mn–V pairs at 6.25 Å and in none of the V–V pairs at 6.27 Å. The real crystal's pattern can be another.", "The values leave out spin–orbit coupling.", "The remaining notes are on the crystal's structure and ground state.", "r²SCAN+rVV10 can give a metal moments that are too large, or that the real one lacks, and can choose the wrong order."], "caution": "The crystal's structure or ground state is in some doubt; see the notes after the results.", "structure": {"cell": {"a": 14.327, "b": 3.721, "c": 9.123, "beta": 104.57}, "sites": [["Mn", "2a", 0, 0, 0], ["V", "4i", 0.3194, 0, 0.6425], ["Te", "4i", 0.0363, 0, 0.3053], ["Te", "4i", 0.317, 0, 0.3495], ["Te", "4i", 0.3614, 0, 0.9569]], "relaxed_in": "r²SCAN+rVV10", "starting_structure": "a calculated one from the Open Quantum Materials Database"}, "values": {"is_altermagnet": false, "largest_spin_moment_within_a_sphere_μB": 3.49}, "ground_state": {"method": "r²SCAN+rVV10", "program": "dft", "energy_above_hull_meV_per_atom": 53, "magnetic_order": "antiferromagnetic", "kind_of_order_is_decided_in_this_method": false}, "notes_on_the_results": {"notes": ["It isn't an altermagnet, since a translation takes one spin's atoms to the other's, which makes the two spins' bands the same at every k-point. None of the orders that were searched is one.", "The remaining notes are on the crystal's structure and ground state.", "The crystal's relaxation moved far from the starting structure.", "The magnetic order is undecided, since the lowest states are too close to rank with confidence."]}}